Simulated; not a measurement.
{"formula": "La4SnTe2S", "space_group": "Imma", "property": "Mössbauer parameters", "of": {"nucleus": "119Sn"}, "method": {"name": "r²SCAN+rVV10", "program": "dft", "known_error": "In our tests its isomer shifts missed 27 measured ones by 0.12 mm/s on average, and its splittings were typically a quarter off, and too large for tin(II)."}, "notes": ["The parameters are for atoms at rest. Velocities are for the γ ray of 23.87 keV. The splitting has the sign of eQVzz, for the excited level's tabulated quadrupole moment Q of −132 mb (Stone, IAEA, INDC(NDS)-0833, 2021).", "The isomer shift is against CaSnO₃ or SnO₂, from the density at the nucleus by a straight line that is fitted to the measured shifts of 27 sites. How well it ranks similar crystals hasn't been tested.", "Spin–orbit coupling is left out, which can move the gradients at and beside Sn and Te. In our tests it moved some heavy elements' by next to nothing, and Bi's in Bi₂Se₃ by over half."], "structure": {"cell": {"a": 8.943, "b": 9.051, "c": 12.716}, "sites": [["La", "8h", 0, 0.0202, 0.7536], ["La", "8i", 0.2443, 0.25, 0.9905], ["Sn", "4a", 0, 0, 0], ["Te", "4b", 0, 0, 0.5], ["Te", "4c", 0.25, 0.25, 0.25], ["S", "4d", 0.25, 0.25, 0.75]], "relaxed_in": "r²SCAN+rVV10", "starting_structure": "a calculated one from the Alexandria database"}, "values": {"sites": {"Sn": {"isomer_shift_mm_per_s": 1.99, "quadrupole_splitting_mm_per_s": 0.12, "Vzz_1e21_V_per_m2": -1.43, "asymmetry": 0.47, "Vzz_axis": "at 48° to its shortest bond (to La)"}}}, "ground_state": {"method": "r²SCAN+rVV10", "program": "dft", "energy_above_hull_meV_per_atom": 49, "magnetic_order": "none"}, "notes_on_the_results": {"notes": ["At Sn, a coarser mesh of k-points changes the quadrupole splitting by 0.01 mm/s.", "By Löwdin's projections, Sn's valence shell holds 1.36 s and 3.22 p electrons, of which the p orbital along the axis of Vzz holds 1.07 electrons, and the two across it 1.08 each on average. These counts move charge from anions to cations, so they compare only between sites with like neighbours, and to about 0.03 electron. In our tests an imbalance of under 0.2 electron followed the gradient poorly. In a few test crystals an s electron was worth about +3.6 mm/s of shift, and a p electron −0.4."]}, "run_times": {"this_property": ["r²SCAN+rVV10 single point with electric field gradients, 2 runs (16 atoms): 34 s (7×7×7 k-mesh) and 49 s (192 k-points) on 16 vCPUs (Intel Xeon).", "r²SCAN+rVV10 single point (16 atoms, 192 k-points): 39 s on 16 vCPUs (Intel Xeon).", "Together these used 33 vCPU-minutes."]}}